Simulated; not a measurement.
{"formula": "C13H10Cl2N2PtS", "space_group": "P-1", "property": "effective masses", "method": {"name": "r²SCAN+rVV10 without spin–orbit coupling or phonons, as the bare bands' conductivity masses, averaged over each edge's carriers at 300 K", "program": "The DFT code and BoltzTraP2 26.3.1"}, "notes": ["A carrier's mass is the harmonic mean over directions.", "The distance to the next band is the least at one k-point, among the states within 0.1 eV of the edge.", "A density-of-states mass gives the effective density of states at 300 K, and can lie under the conductivity mass where a band isn't parabolic.", "Spin–orbit coupling on its heavy atoms can change the masses markedly.", "Values are capped at 50 mₑ. A heavier mass is only rough, and the interpolation's noise can make it far too light.", "Coordinates of k are in the reciprocal axes of the conventional cell."], "caution": "Some of these results are doubtful; see the notes after them.", "structure": {"cell": {"a": 7.171, "b": 8.645, "c": 11.03, "alpha": 105.21, "beta": 91.78, "gamma": 97.08}, "sites": [["N", "2i", 0.222, 0.0852, 0.0086], ["N", "2i", 0.2647, 0.9413, 0.9732], ["H", "2i", 0.0817, 0.4432, 0.3649], ["H", "2i", 0.0863, 0.4622, 0.8508], ["H", "2i", 0.1346, 0.3671, 0.1361], ["H", "2i", 0.1851, 0.9712, 0.3872], ["H", "2i", 0.229, 0.3696, 0.9401], ["H", "2i", 0.2818, 0.3657, 0.7835], ["H", "2i", 0.2549, 0.0881, 0.7873], ["H", "2i", 0.3255, 0.9682, 0.5664], ["H", "2i", 0.4098, 0.6909, 0.502], ["H", "2i", 0.4405, 0.5369, 0.6618], ["Pt", "2i", 0.2816, 0.8117, 0.0936], ["C", "2i", 0.1144, 0.3239, 0.3183], ["C", "2i", 0.1309, 0.2101, 0.3856], ["C", "2i", 0.1422, 0.2807, 0.1909], ["C", "2i", 0.1746, 0.0554, 0.3308], ["C", "2i", 0.1874, 0.1266, 0.1341], ["C", "2i", 0.2047, 0.0112, 0.2037], ["C", "2i", 0.2275, 0.436, 0.8688], ["C", "2i", 0.2953, 0.9681, 0.7582], ["C", "2i", 0.3063, 0.8798, 0.847], ["C", "2i", 0.3333, 0.8993, 0.6351], ["C", "2i", 0.3594, 0.7243, 0.8118], ["C", "2i", 0.3817, 0.7432, 0.5992], ["C", "2i", 0.397, 0.6563, 0.6878], ["S", "2i", 0.3913, 0.6198, 0.9287], ["Cl", "2i", 0.0958, 0.2629, 0.5454], ["Cl", "2i", 0.3095, 0.682, 0.2495]], "relaxed_in": "r²SCAN+rVV10", "starting_structure": "a measured one from the Crystallography Open Database"}, "values": {"electron_mass_mₑ": 31, "electron_masses_by_direction_mₑ": {"at 10° from [10−1]": 14, "at 15° from [101]": "over 50", "at 4° from the normal to the ac plane": "over 50"}, "electron_density_of_states_mass_mₑ": 13, "effective_density_of_conduction_states_at_300_K_per_cm3": 1.2e+21, "conduction_bottom_at": "near k = (0.13, 0.14, 0.17)", "distance_to_the_next_conduction_band_eV": 0.17, "hole_mass_mₑ": 8.0, "hole_masses_by_direction_mₑ": {"at 18° from [1−10]": 3.3, "at 8° from c": 16, "at 19° from [110]": "over 50"}, "hole_density_of_states_mass_mₑ": 8.3, "effective_density_of_valence_states_at_300_K_per_cm3": 6e+20, "valence_top_at": "zone-boundary point k = (0, 0.5, 0)", "distance_to_the_next_valence_band_eV": 0.0}, "ground_state": {"method": "r²SCAN+rVV10", "program": "dft", "energy_above_hull_meV_per_atom": 338, "magnetic_order": "none"}, "notes_on_the_results": {"notes": ["The conduction band comes within 0.02 eV of its bottom at the zone-boundary point k = (0, 0.5, 0) too.", "Electrons, whose edge lies at a point near k = (0.13, 0.14, 0.17): 14.1 mₑ at 10° from [10−1], 69 at 15° from [101] and 100 at 4° from the normal to the ac plane, with a harmonic mean of 31.4. Their band comes within 0.02 eV of that edge at the zone-boundary point k = (0, 0.5, 0), where the gap counts as direct. Their density-of-states mass, with all bands and valleys, is 13.5 mₑ. At the edge's own wavevector, the next band lies 0.24 eV higher. Among the states within 0.1 eV of the edge, that vertical distance falls to about 0.17 eV.", "Holes, whose edge lies at the zone-boundary point k = (0, 0.5, 0): 3.33 mₑ at 18° from [1−10], 16.3 at 8° from c and 83 at 19° from [110], with a harmonic mean of 8.02. Their density-of-states mass, with all bands and valleys, is 8.31 mₑ. At the edge's own wavevector, the next band lies 0.21 eV lower. Among the states within 0.1 eV of the edge, that vertical distance falls to zero.", "HSE06 puts the valence top at zone-boundary point k = (0.5, 0, 0), so the holes' masses may differ from these.", "The remaining notes are on the crystal's structure and ground state.", "Its volume ends 5% smaller than in the measured structure from which it began. The calculation leaves out thermal and zero-point expansion.", "In our tests on crystals of molecules, so narrow a gap in r²SCAN+rVV10 was typically 25 to 40% narrower than HSE06's."], "on_the_method": {"known_error": "We have no test on crystals of molecules or on bands as narrow as its electrons' and holes', whose masses depend strongly on the functional, and whose real carriers often hop as small polarons."}}, "run_times": {"this_property": ["r²SCAN+rVV10 single point with band energies, 6 runs (58 atoms, 18 k-points): from 13 s (bands at 1 k-point) to 1.8 min (bands at 320 k-points) on 16 vCPUs (Intel Xeon), summing to 5.8 min.", "BoltzTraP2, band interpolation and Boltzmann transport (58 atoms, 6 bands, 378 irreducible k-points): 5 s on 4 vCPUs (AMD EPYC).", "Together these used 94 vCPU-minutes."]}}